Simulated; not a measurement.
{"formula": "Sr3IrO6", "space_group": "R-3", "property": "lattice thermal conductivity", "of": {"temperature_K": 600}, "method": {"name": "the phonons' Boltzmann equation with three-phonon, four-phonon and isotope scattering but none by spins, and wave-like tunnelling between branches, on forces from r²SCAN", "program": "The DFT code, phono3py 4.13 and FourPhonon 1.3, with our own scripts for the force constants", "known_error": "In our test of r²SCAN near 300 K on 7 crystals with such strongly damped phonons, it was typically a factor of 1.4 from the measured value, and mostly too low. None of those was a metal or a magnet, or held hydrogen."}, "notes": ["The crystal is taken as perfectly ordered, and any mixing of its elements on one kind of site, as in a solid solution, would usually lower the conductivity, and greatly if their masses differ widely.", "The conductivity is a mean over directions, for the perfect lattice as it is at 0 K, whether or not that survives to this temperature.", "The force constants were fitted to the forces in 70 randomly displaced supercells, with Born charges found by perturbation theory with PBEsol+U, on the crystal as relaxed in that, with a U of 2.5 eV on Ir.", "The forces are those of the ferrimagnetic state that was calculated, at 0 K. Heat that the spins carry is left out, and so is their scattering of phonons. That scattering would lower the lattice's part, above all where the spins are disordered. In our test at 300 K, MnF₂, MnO and MnTe, and NiO and Fe₂O₃ with a U, came out at 0.7 to 1.4 times their measured conductivities, but Cr₂O₃ at 3.4 times.", "The strongest bonds set the cubic forces' share, which says little of a loosely held atom.", "The carriers' medians are weighted by the heat that each mode carries, and that of the free path needn't be the product of the other two. These medians follow whichever modes still carry the heat, so more scattering can raise them.", "Branches are counted from the lowest at each wavevector.", "The phonons' mesh has 375 wavevectors, and a listed mode's share of the heat is that of all its equivalent wavevectors together. The modes nearest Γ also stand for the longer waves that the mesh misses, so their shares, and those of the lowest frequencies, depend on the mesh.", "Tunnelling between branches is in the conductivity, and is left out of the shares of the heat and of the medians.", "An element's sites are numbered in the order in which the structure lists them.", "The heat capacity and the diffusivity too are the vibrations' alone.", "Wavevectors q are in the reciprocal axes of the conventional cell.", "The values leave out spin–orbit coupling.", "The remaining notes are on the crystal's structure and ground state.", "With spin–orbit coupling a gap in r²SCAN is usually too narrow, so it needn't be nearer the real one than the gap without.", "The magnetic orders were compared without spin–orbit coupling, which is strong on Ir, and can change which is lowest.", "r²SCAN can choose the wrong magnetic order, or give one to a crystal that really has none."], "caution": "Some of these results are doubtful; see the notes after them.", "values": {"conductivity_W_per_m_K": 2.9, "conductivity_by_axis_W_per_m_K": {"a": 3.1, "b": 3.1, "c": 2.6}, "isotopically_pure_conductivity_W_per_m_K": 2.9, "conductivity_in_100_nm_grains_W_per_m_K": 2.1, "conductivity_by_axis_within_one_100_nm_grain_W_per_m_K": {"a": 2.2, "b": 2.2, "c": 1.9}, "frequency_below_which_heat_is_carried_in_100_nm_grains_cm-1": {"50%": 51, "90%": 139}, "percent_of_heat_by_the_lowest_three_branches_in_100_nm_grains": 74, "lattice_thermal_diffusivity_mm2_per_s": 1.2, "isochoric_heat_capacity_MJ_per_m3_K": 2.46, "heat_carriers": {"median_free_path_nm": 31, "median_speed_km_per_s": 2.5, "median_lifetime_ps": 12, "percent_of_heat_capacity_that_carries_half_the_heat": 0.53}, "frequency_below_which_heat_is_carried_cm-1": {"50%": 45, "90%": 110}, "percent_of_heat_by_frequency_cm-1": {"0 to 20": 7, "20 to 40": 29, "40 to 60": 34, "60 to 80": 13, "80 to 100": 5, "100 to 120": 3, "120 to 140": 2, "140 to 160": 2, "over 160": 5}, "percent_of_heat_by_branch": {"1": 24, "2": 29, "3": 29, "4": 3, "5": 2, "6": 2, "7 to 60": 12}, "modes_that_carry_the_most_heat": [{"branch": 3, "at": "q = (1/5, 0, 0)", "equivalent_wavevectors": 6, "frequency_cm-1": 41, "speed_km_per_s": 5.1, "lifetime_ps": 19, "percent_of_heat": 8.2}, {"branch": 2, "at": "q = (1/5, 0, 0)", "equivalent_wavevectors": 6, "frequency_cm-1": 22, "speed_km_per_s": 2.8, "lifetime_ps": 45, "percent_of_heat": 5.9}, {"branch": 3, "at": "q = (0, 1/5, 1/5)", "equivalent_wavevectors": 6, "frequency_cm-1": 48, "speed_km_per_s": 4.8, "lifetime_ps": 15, "percent_of_heat": 4.7}, {"branch": 3, "at": "q = (1/5, 0, 1/5)", "equivalent_wavevectors": 6, "frequency_cm-1": 48, "speed_km_per_s": 4.8, "lifetime_ps": 12, "percent_of_heat": 3.7}, {"branch": 1, "at": "q = (1/5, 0, 0)", "equivalent_wavevectors": 6, "frequency_cm-1": 17, "speed_km_per_s": 2.1, "lifetime_ps": 44, "percent_of_heat": 3.3}, {"branch": 2, "at": "q = (1/5, 0, 1/5)", "equivalent_wavevectors": 6, "frequency_cm-1": 26, "speed_km_per_s": 2.7, "lifetime_ps": 34, "percent_of_heat": 3.3}, {"branch": 3, "at": "q = (0, 0, 1/5)", "equivalent_wavevectors": 2, "frequency_cm-1": 27, "speed_km_per_s": 4.6, "lifetime_ps": 33, "percent_of_heat": 2.8}, {"branch": 1, "at": "q = (1/5, 0, 1/5)", "equivalent_wavevectors": 6, "frequency_cm-1": 23, "speed_km_per_s": 2.4, "lifetime_ps": 32, "percent_of_heat": 2.4}], "heat_capacity_weighted_anharmonic_linewidth_percent_of_frequency": 4.3, "cubic_forces_at_classical_thermal_displacements_percent_of_harmonic": 23, "four_phonon_percent_of_heat_carrying_phonons_scattering": 7, "tunnelling_percent_of_conductivity": 15}, "structure": {"cell": {"a": 9.841, "c": 11.389}, "sites": [["Sr", "18f", 0.0409, 0.27, 0.2039], ["Ir", "3a", 0, 0, 0], ["Ir", "3b", 0, 0, 0.5], ["O", "18f", 0.0261, 0.1724, 0.9014], ["O", "18f", 0.0255, 0.1768, 0.4059]], "relaxed_in": "r²SCAN", "starting_structure": "a calculated one from the Alexandria database"}, "ground_state": {"method": "r²SCAN", "program": "dft", "energy_above_hull_meV_per_atom": 38, "magnetic_order": "ferrimagnetic"}, "notes_on_the_results": {"notes": ["The conductivity would be 6% higher without four-phonon scattering, and unchanged in the relaxation-time approximation.", "Our own correction for the longest sound waves, which phono3py's mesh samples poorly, gives 15% of the conductivity.", "The grains' walls are taken to scatter every phonon. The conductivity in grains includes 0.42 W/(m K) of tunnelling, which was calculated again with the walls' scattering added to the modes' widths. The values by axis within one grain include tunnelling.", "Tunnelling isn't calculated again for the mean values without four-phonon scattering and with one isotope of each element, but is held at 0.42 W/(m K).", "By the fitted force constants, the lowest optical mode at Γ is 86 cm⁻¹, with 44% of its kinetic energy on Ir (28% on Ir1 and 16% on Ir2), 42% on Sr and 14% on O; and the lowest mode of the waves that double the cell, at q = (1/2, 0, 1/2), is 53 cm⁻¹, with 52% of its kinetic energy on Sr, 33% on Ir (33% on Ir2) and 15% on O (13% on O2). A mode can be low because its atoms are heavy, so these shares needn't show which atom is held most loosely.", "At 600 K its phonons are strongly damped. Heat then also shifts their frequencies, which is left out, and can change the value by a third or more.", "A separate calculation of its harmonic spectrum, by frozen waves, found no imaginary mode at its own wavevectors.", "The remaining notes are on the crystal's structure and ground state.", "The crystal lies 38 meV per atom above another structure of this formula, one built by analogy with a form of Sr₃WO₆, in space group P1.", "Its opposed Ir moments are equal, as in an antiferromagnet, and it counts as ferrimagnetic only because no symmetry relates their sites.", "Without a U, the gap in r²SCAN of a compound with moments on an open d shell can be several times too narrow."]}, "run_times": {"this_property": ["Drawing of randomly displaced supercells: 2 s on 4 vCPUs (AMD EPYC).", "r²SCAN single point, 74 runs (spin-polarised): from 17 s (80 atoms, 4 k-points) to 96 s (100 atoms, 12 k-points) on 16 vCPUs (AMD EPYC), summing to 50 min.", "PBEsol+U single point (20 atoms, 32 k-points, spin-polarised): 19 s on 4 vCPUs (AMD EPYC).", "PBEsol+U single point (20 atoms, 128 k-points, spin-polarised): 13 s on 16 vCPUs (AMD EPYC).", "PBEsol+U relaxation (20 atoms, 54 k-points, spin-polarised, 5 steps): 13 s on 16 vCPUs (AMD EPYC).", "PBEsol+U single point with band energies, 2 runs (20 atoms, 128 k-points, spin-polarised): 15 s (bands at 20 k-points) and 21 s (bands at 78 k-points) on 16 vCPUs (AMD EPYC).", "PBEsol+U DFPT permittivity and Born charges with their ground state (20 atoms, 81 k-points, 100-point k-mesh for the field's response in a reduced basis, spin-polarised): 4.6 min on 16 vCPUs (AMD EPYC).", "phono3py and FourPhonon, phonon Boltzmann transport with three-phonon scattering and randomly sampled four-phonon processes, after a fit of force constants to given forces (20 atoms, 375 three-phonon q-points): 4.7 min on 16 vCPUs (Intel Xeon).", "Together these used 16 vCPU-hours."]}}